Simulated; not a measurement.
{"formula": "Sc4TiN4", "space_group": "I4/m", "property": "optical response and colour of a metal", "method": {"name": "r²SCAN", "program": "dft", "known_error": "In our tests on 21 metals, its reflectance near 633 nm missed the measured one by 4 percentage points in the median, but by 19 to 28 in copper, TiN and AuAl₂, and in an earlier test by 38 in VN."}, "notes": ["The spectrum is that of independent particles, without local fields or spin–orbit coupling. The free electrons' damping isn't calculated, but taken as 0.1 eV. The transitions between bands are smeared by 0.1 eV, and their lifetimes, which would smooth peaks and dips, are left out.", "A reflectance is a flat surface's at normal incidence, and the colour is that of its mirror reflection in daylight. They and ε are means over polarisations. The film is free-standing and has that mean ε, and the sunlight is AM1.5G. The sphere is far smaller than the wavelength, and a value for a range is a mean over photon energy. The dip is the lowest clear local minimum from 390 to 750 nm, and its place is only rough.", "The lowest plasmon is taken as the first energy at which ε₁ rises through zero with an ε₂ under 2, or under 5 if that zero is sharp. The strongest peak of energy loss can lie far higher. Over 8 eV ε₁ often grazes zero, so the plasmon can be many eV wide, and another zero could have counted. Its energy hasn't been tested against measurement."], "values": {"unscreened_plasma_energy_of_free_electrons_eV": 3.13, "least_unscreened_plasma_energy_over_polarisations_eV": 2.28, "polarisation_of_plasmon_and_onset": "across c", "lowest_plasmon_eV": 13.79, "interband_onset_eV": null, "reflectance_percent": {"450 nm": 23, "550 nm": 25, "633 nm": 27, "650 nm": 31}, "permittivity_at_633_nm": {"ε1": 0.5, "ε2": 4.4}, "dip_in_reflectance": {"wavelength_nm": 580, "reflectance_percent": 21}, "interband_ε2": {"0.5 eV": 33, "0.75 eV": 20, "1 eV": 28, "1.25 eV": 16, "1.5 eV": 8.1, "2 eV": 4.2, "3 eV": 3.3, "5 eV": 4.4}, "colour_CIELAB": {"L*": 56, "a*": -1, "b*": 2, "C*": 2}, "sunlight_absorbed_by_an_opaque_piece_percent": 55, "daylight_through_a_10_nm_film_percent": 61, "width_of_hyperbolic_range_eV": 0.0, "absorption_of_a_small_sphere_in_water_um2_per_um3": {"400 to 700 nm": 20, "700 to 1350 nm": 14}, "mean_interband_ε2_from_800_to_2500_nm": 20}, "structure": {"cell": {"a": 7.015, "c": 4.5}, "sites": [["Sc", "8h", 0.1901, 0.3911, 0], ["Ti", "2a", 0, 0, 0], ["N", "8h", 0.0957, 0.7103, 0]], "relaxed_in": "r²SCAN", "starting_structure": "a calculated one from the Alexandria database"}, "ground_state": {"method": "r²SCAN", "program": "dft", "energy_above_hull_meV_per_atom": 69, "magnetic_order": "none"}, "notes_on_the_results": {"notes": ["The free electrons' plasma energy is 3.13 eV (3.5 across c and 2.3 along c). The plasmon is given for light polarised across c, where the crystal conducts best. That polarisation's ε₁ first rises through zero at 1.96 eV, but with an ε₂ of 3.2 that is too damped to count as a plasmon. With such a loss a zero counts only if its width is under a fifth of its energy, and this one's width is 0.57 eV. The lowest zero that is sharp, or has little loss, is the plasmon at 13.79 eV.", "Up to 8 eV, the mean ε₂ of the transitions between bands has local peaks of 5.3 at 2.4 eV, 7.5 at 4.2 eV and 8.1 at 6.0 eV. For light polarised across c, the ε₂ of the transitions between bands is already over 1 at 0.3 eV, the lowest energy that is looked at, so no onset is given. A clear window, in which it stays under 1 just above the plasmon, is looked for only where the plasmon lies under 5 eV.", "At 633 nm, depending on the polarisation, it reflects 25% across c and 32% along c, a contrast of 8 points by the unrounded values.", "Between 0.5 and 5 eV, a small sphere of it in water absorbs with its most prominent peak at 1.75 eV, where its cross-section for each volume is 38 μm² per μm³ and ε is −2.7 + 4.0i for the polarisation that absorbs most. The sphere's plasmon needs ε₁ near −3.5 and a small ε₂.", "From 0.60 eV to 1.07 eV, ε₁ is negative for one polarisation and positive for another, and that is the widest of several such stretches. But to count as hyperbolic it has to be larger in size than ε₂ in both, and no such range is 0.05 eV wide. Within that stretch it comes nearest at 0.84 eV, where ε is −19 + 24i across c and 29 + 15i along c."]}, "run_times": {"this_property": ["r²SCAN single point with independent-particle optics (9 atoms, 640 k-points, 61 empty bands): 25 min on 4 vCPUs (AMD EPYC)."]}}